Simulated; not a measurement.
{"formula": "Cs7Cd3Br13", "space_group": "I4/mcm", "property": "relaxed structure and formation energy", "method": {"name": "r²SCAN+rVV10", "program": "dft"}, "notes": ["A learned potential took the relaxation's first steps, and DFT finished it. No distortion of lower symmetry was looked for, except any that an order of spins or orbitals brings, so the crystal may be unstable against one.", "The hull is built from a list of measured and predicted phases of these elements, in the same method. Most of those were relaxed by a learned potential and then loosely by DFT, which in a few left the potential's cell as it was.", "A label such as Cs1 counts that element's sites, in the structure's order.", "The formation energy is relative to bcc Cs, hcp Cd and solid Br₂.", "Our list of phases has no other structure of this formula, so none was compared.", "The gap of a halide in r²SCAN+rVV10 is typically 25 to 35% too narrow, by our tests."], "values": {"formation_energy_eV_per_atom": -1.684, "energy_above_hull_meV_per_atom": 9, "cohesive_energy_eV_per_atom": 2.93, "band_gap_eV": 3.63, "gap_is_direct": true, "least_direct_gap_eV": 3.63, "density_g_per_cm3": 4.34, "volume_Å3_per_atom": 38.37, "magnetic_order": "none", "dimensions_of_bonding": 3, "is_polar": false, "nearest_neighbours_Å": {"Cd–Br": 2.57, "Cs–Br": 3.44}, "neighbours": {"Cs1": "12 Br (8 at 3.98 and 4 at 4.41 Å) and 4 Cd at 4.25 Å [distorted CsBr₁₂ cuboctahedron]", "Cs2": "8 Br at 3.44 to 3.65 Å [CsBr₈ triangular dodecahedron]", "Cs3": "9 Br at 3.59 to 3.83 Å", "Cd1": "6 Br at 2.79 Å [CdBr₆ octahedron]", "Cd2": "4 Br (2 at 2.57 and 2 at 2.59 Å) [CdBr₄ tetrahedron, angles 104 to 125°]", "Br1": "2 Cd at 2.79 Å (180° apart) and 4 Cs at 3.59 Å", "Br2 and Br3": "1 Cd at 2.59 to 2.79 Å and 5 Cs at 3.62 to 3.98 Å", "Br4": "1 Cd at 2.57 Å and 5 Cs (4 at 3.44 to 3.83 and 1 at 4.41 Å)"}, "lowest_mixture_of_other_formulas": [{"formula": "CsCdBr3", "space_group": "P6_3/mmc", "share_of_atoms": 0.652, "formation_energy_eV_per_atom": -1.498, "structure_is_from": "the Materials Project"}, {"formula": "CsBr", "space_group": "Pm-3m", "share_of_atoms": 0.348, "formation_energy_eV_per_atom": -2.06, "structure_is_from": "the Materials Project"}], "energy_above_that_mixture_meV_per_atom": 9}, "structure": {"cell": {"a": 17.774, "c": 11.175}, "sites": [["Cs", "4b", 0, 0.5, 0.25], ["Cs", "8h", 0.2129, 0.7129, 0], ["Cs", "16j", 0.202, 0, 0.25], ["Cd", "4c", 0, 0, 0], ["Cd", "8h", 0.3727, 0.8727, 0], ["Br", "4a", 0, 0, 0.25], ["Br", "16k", 0.0151, 0.6586, 0], ["Br", "16k", 0.1121, 0.8898, 0], ["Br", "16l", 0.1744, 0.6744, 0.2955]], "relaxed_in": "r²SCAN+rVV10", "before_relaxation": {"source": "a calculated one from the Materials Project", "space_group": "I4/mcm", "cell": {"a": 18.492, "c": 11.409}, "sites": [["Cs", "4b", 0, 0.5, 0.25], ["Cs", "8h", 0.2104, 0.7104, 0], ["Cs", "16j", 0.1999, 0, 0.25], ["Cd", "4c", 0, 0, 0], ["Cd", "8h", 0.3729, 0.8729, 0], ["Br", "4a", 0, 0, 0.25], ["Br", "16k", 0.0115, 0.6563, 0], ["Br", "16k", 0.108, 0.8902, 0], ["Br", "16l", 0.1763, 0.6763, 0.3013]]}}, "notes_on_the_results": {"notes": ["Through its 6 Br, Cd1 shares corners with 2 Cd (Cd–Br–Cd 180°). Through its 4 Br, Cd2 shares no corner. That count leaves out Cs.", "The relaxed crystal is itself among the listed phases, one from the Materials Project, and the Materials Project or the COD lists a sample in its space group.", "No moments survive from a start with parallel spins.", "The band gap is direct, at Γ."], "on_the_method": {"known_error": "On compounds with a large volume per atom in our tests, it missed measured formation enthalpies by 0.06 eV per atom and volumes by 1.7% on average. Its competing phases and elements may have used any of our builds. Put on one zero, their energies agreed within 0.13 meV per atom in nine of ten, but about one magnetic run in fifty ended in another state."}}, "run_times": {"relaxation_and_ground_state": ["The learned potential PET-MAD, first guess at the structure, which DFT may not use (46 atoms): 22 s on 4 vCPUs (AMD EPYC).", "r²SCAN+rVV10 single point (46 atoms, 2×2×2 k-mesh, spin-polarised): 22 s on 16 vCPUs (AMD EPYC).", "r²SCAN+rVV10 relaxation, 2 runs (46 atoms): 28 s (45 k-points, 2 steps) and 29 s (2×2×2 k-mesh, 6 steps) on 16 vCPUs (AMD EPYC).", "r²SCAN+rVV10 single point with band energies, 2 runs (46 atoms, 2×2×2 k-mesh): 19 s (bands at 3 k-points) and 49 s (bands at 28 k-points) on 16 vCPUs (AMD EPYC).", "Together these used 41 vCPU-minutes."]}}